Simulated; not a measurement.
{"formula": "Ti4C2S", "space_group": "Cmcm", "property": "electric field gradients and quadrupole couplings", "method": {"name": "r²SCAN", "program": "dft", "known_error": "In our tests on 74 crystals, 83 quadrupole couplings of various elements lay typically 10% from the measured ones, and within 25% four times in five, though small ones can be far off."}, "notes": ["The gradients are for atoms at rest. Vzz is the tensor's principal value of largest size. A coupling is the size of eQVzz/h, for the isotope's tabulated quadrupole moment Q (Stone, IAEA, INDC(NDS)-0833, 2021). A site's number counts its element's sites in the structure's order."], "caution": "Some of these results are doubtful; see the notes after them.", "values": {"sites": {"Ti1": {"Vzz_1e21_V_per_m2": 11.0, "asymmetry": 0.04, "Vzz_axis": "at 88° to its shortest bond (to C)", "isotope": "49Ti", "quadrupole_coupling_size_MHz": 65.7, "highest_NQR_line_MHz": 14.1}, "Ti2": {"Vzz_1e21_V_per_m2": -6.13, "asymmetry": 0.36, "Vzz_axis": "along c", "isotope": "49Ti", "quadrupole_coupling_size_MHz": 36.6, "highest_NQR_line_MHz": 7.74}, "Ti3": {"Vzz_1e21_V_per_m2": -4.52, "asymmetry": 0.42, "Vzz_axis": "towards a neighbouring C", "isotope": "49Ti", "quadrupole_coupling_size_MHz": 27.0, "highest_NQR_line_MHz": 5.68}, "C": {"Vzz_1e21_V_per_m2": -0.57, "asymmetry": 0.68}, "S": {"Vzz_1e21_V_per_m2": 3.96, "asymmetry": 0.73, "isotope": "33S", "quadrupole_coupling_size_MHz": 6.65, "highest_NQR_line_MHz": 3.61}}}, "structure": {"cell": {"a": 3.161, "b": 10.286, "c": 10.602}, "sites": [["Ti", "4a", 0, 0, 0], ["Ti", "4c", 0, 0.432, 0.25], ["Ti", "8f", 0, 0.2639, 0.6098], ["C", "8f", 0, 0.3643, 0.063], ["S", "4c", 0, 0.1079, 0.25]], "relaxed_in": "r²SCAN", "starting_structure": "a calculated one from the Alexandria database"}, "ground_state": {"method": "r²SCAN", "program": "dft", "energy_above_hull_meV_per_atom": 47, "magnetic_order": "none"}, "notes_on_the_results": {"notes": ["At C and S, a coarser mesh of k-points may change the gradient by up to a quarter, or by 0.04 × 10²¹ V/m² where it is small."]}, "run_times": {"this_property": ["r²SCAN single point with electric field gradients, 2 runs (14 atoms): 10 s (576 k-points) and 19 s (1,176 k-points) on 16 vCPUs."]}}